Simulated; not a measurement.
{"film": "amorphous In–Ga–Sn oxide (In:Ga:Sn = 1:1:1)", "defect": "one added H", "series": "Added H atoms in amorphous In–Ga–Sn oxide (In:Ga:Sn = 1:1:1), from site to site", "method": "Plane-wave PAW DFT in our DFT code, at the one k-point (¼, ¼, ¼) and at the film's own fixed lattice. r²SCAN found the structures, with the middle of a smooth cutoff at 330 eV in the searches and then at 540 eV. HSE06, DD-PBE0 and HISS are single points at those structures, at 510 eV. DD-PBE0 has 1/ε∞ = 0.269 of exact exchange, by the film's calculated ε∞, and HISS is a double range-separated hybrid. An even number of electrons was relaxed without spin, and then tested for a lower magnetic state in r²SCAN, but in the hybrids only at saddles with a narrow gap. \"HSE06, relaxed\" is no single point, but has each structure converged again in HSE06. At each charge DFT relaxed starting structures about the site, and for a full shell that stayed there a learned potential proposed more. The lowest form at the site was taken, which needn't be the lowest in the cell. Where hops were searched, it then settled, step by step, into any lower minimum that it reaches with its electrons kept, either over less than 0.2 eV or, if that minimum is no hop away, by a way no higher than its lowest hop. Values are for the settled form unless they say otherwise. H was searched throughout one sphere, of radius 3.5 Å about an O, so its forms lie at different places. At +1 it's a hydroxyl. At −1 it was searched as H⁻ on metal, and separately as a hydroxyl beside two electrons that metals trap within 4.2 Å of the H, and a level takes the lower of those in each method unless it says otherwise. That second search mostly began by drawing two metals together as the O between them made way, or by making room for a lone pair on any Sn, Sb or Ge. It had no learned potential, hops or settling, so how fast its form arises is unknown, and charge 0 wasn't started from it. A formation energy has the Fermi level at the conduction edge, counts O from ½O₂ and H from ½H₂ at rest, and has Kumagai and Oba's correction for a charge's images. A level (q/q′) is the Fermi level at which those charges tie. Levels are counted from the same method's conduction edge in the perfect cell, with its atoms at rest, so a negative one is in the gap and a positive one in the band. That edge is at Γ, from a 2×2×2 mesh. Electrons that spread over more than a quarter of the atoms are the band's, and give no value. Atoms' shares and charges, lengths and harmonic wavenumbers are r²SCAN's. A free energy adds the ideal gas and three modes for each atom that comes or goes, and no other change in the film's vibrations or edges. To see whether the glass itself had relaxed, each full shell's form was undone, with any missing O put back in the best of up to 25 holes. A form one hop away wasn't, and may include such a gain. It's the end of one of the lowest few hops, and others may end lower. A metal counts as bonded to O and to H within 2.65 and 2.45 Å for In, 2.35 and 2.2 Å for Ga and 2.6 and 2.35 Å for Sn. A bond to O is broken or made if it passes that by 0.15 Å on both sides. Coordinates are in Å from the O, the vacant site, the H or the middle of two H.", "film's_making": "The film is modelled by 6 cubic and periodic cells of 152 atoms, with no surface and no hydrogen of their own. They're fully oxidised (In at +3, Ga at +3, Sn at +4), so no cation dopes them, and they have no carriers. A learned potential cooled each from a melt, at 30 K/ps from 1,900 to 700 K, at no pressure. Its cations began mixed at random, and cells so small can't show whether they would separate. r²SCAN relaxed the cells to zero pressure, though a cube keeps a shear stress, mostly of 1 to 2 GPa, and aged them: it put a vacancy (neutral, and +2) or a proton at each O, or a hydride beside each metal atom, relaxed, undid that and relaxed again, and kept forms that were over 0.04 eV lower with no O–O or metal–metal bond. A wider search can still find lower ones. A sputtered or ALD film isn't made so, and its structure may differ.", "known_errors": "A random sample of defects was repeated, across some tens of amorphous oxides of In or Sn with various other cations. At the same structures, 34 r²SCAN levels differed in VASP by 0.03 eV, and 70 formation energies by 0.05 (root mean squares; 2 and 4% of the gap). From each method's conduction edge, 136 levels lay on average 0.53 eV higher in r²SCAN than in the RPA with G₀W₀'s edge, and 0.38 higher in HSE06 (20 and 14% of G₀W₀'s gap). DD-PBE0's and HISS's differed from the RPA's by 2 and 4% of it (root mean squares), though their gaps are 19 and 23% wider. None of those was a one-electron level, or that of a hydroxyl's own search. At 16 sites in ten oxides with other cations than In, Ga and Zn, about 50% more starts were added to r²SCAN's search for a hydroxyl at −1. Fourteen kept their energy within 0.05 eV. One came out 0.09 eV higher, and one 0.74 lower, which lowers its level by about a third of r²SCAN's gap. The following tests are of the same methods in amorphous In–Ga–Zn oxides. At 34 sites r²SCAN's search was repeated with twice the effort and another seed. Of their 60 forms, 49 kept their energy within 0.05 eV. Seven came out lower, by up to 0.4 eV (about 30% of r²SCAN's gap), and four higher, by up to 0.75. Forms in five compositions were relaxed again in cells eight times as large, in r²SCAN at the lower cutoff and with no new search. Some bare vacancies then gave their electrons to the band, and fell by 0.4 to 1.5 eV (30% of r²SCAN's gap or more), so the small cell can hold forms that a film wouldn't. They were all three neutral ones whose filled level lay within 0.3 eV of the conduction edge, three of 13 from there to 0.7, and seven of nine at +1 within 0.6, but none of 13 deeper forms. With electrons kept at the defect, 39 levels moved by 0.05 eV (root mean square; 4% of that gap), and 81 formation energies by 0.06, but 20 others, in which more than five atoms move over 0.5 Å, by 0.18 (15%). Those tests were made before the hydroxyl was searched at −1. With about twice the starts its energy stayed within 0.05 eV at 17 of 24 sites, fell at six, by up to 0.3 eV (about 25% of r²SCAN's gap), and rose at one, by 0.4. A site then also starts from the whole cell's other minima, which lowered about one in eight, by a median of 0.3 eV and up to 1.2. Others may be missed by as much. In cells eight times as large, 20 forms with two electrons trapped beside one H were relaxed again too. Five of the nine whose filled level lay over r²SCAN's conduction edge or within 0.3 eV of it gave them to the band, but none of 11 deeper ones. With their electrons kept, their levels moved by 0.05 eV (root mean square; 3% of r²SCAN's gap). With the hydroxyl, 13 r²SCAN levels differed in VASP by 0.02 eV (2% of the gap), and 11 lay on average 0.57 eV over the RPA's, HSE06's 0.36 over, DD-PBE0's 0.04 under and HISS's 0.06 over (19, 12, 1 and 2% of G₀W₀'s gap). The correction for images puts its whole charge at the H, which by a model of two point charges lowers its level by about 0.02 eV.", "lab_check": "Nothing that this method gives for defects in this film has been checked against measurements. Against six measured amorphous oxides with Sn or Mg, HSE06's gaps were on average 31% too narrow, and HISS's and DD-PBE0's 12 and 15% off (root mean squares). What follows is of the same method in oxides of In, Ga and Zn alone. We found no measured thermodynamic level or formation energy of this defect in an amorphous film, so those and their trends with composition are unchecked. r²SCAN and HSE06 make H a shallow donor in crystalline ZnO, In₂O₃ and β-Ga₂O₃, as H or muonium is observed to be, while DD-PBE0 and HISS put its (+1/−1) level 0.3 eV under β-Ga₂O₃'s conduction edge. In dense amorphous InGaZnO₄ each method makes the lowest H⁺ stabler than the lowest H⁻ up to the conduction edge, in all eight cells, and in HSE06 no neutral atom was stable at any of 58 sites, as measured carriers and muons imply. A hydroxyl beside two trapped electrons, which was searched after that check, is stabler than the cell's lowest H⁺ at the edge in one of them in DD-PBE0 and HISS, and in none in r²SCAN or HSE06. With no bar set, H⁻'s filled level there (at the 50 or so sites where it stood out from the valence band) was on average 27% shallower in HSE06 than a measured state that grows with H but may be OH's, and 3 to 6% deeper in HISS and DD-PBE0. Five of hydrogen's harmonic wavenumbers in crystalline ZnO and In₂O₃ were 5.3% from measured ones in r²SCAN (root mean square, with the stretches' anharmonicity taken out), which just misses our bar of 5%. HSE06's gap of amorphous InGaZnO₄ is 21% under measured ones, and DD-PBE0's and HISS's are 8 to 9% over.", "cell": {"atoms": "In19 Ga19 Sn19 O95", "side_Å": 12.4, "film's_density_g/cm³": 6.24}, "site": "cell 4, site 60, an O that was chosen at random, apart from its cell's others", "cell's_gap_eV": {"r²SCAN": 1.4, "HSE06": 2.44, "DD-PBE0": 3.32, "HISS": 3.42, "HSE06, relaxed": 2.53}, "calculated_static_permittivity_in_the_correction": 13.7, "charges": [{"charge": "+1", "starting_structures": "59, of which 8 went to another place or bonding", "hydrogen_is": "a hydroxyl", "hydrogen": [{"nearest_O_Å": 0.979, "next_O_Å": 1.93, "between_those_O_Å": 2.86, "nearest_O's_metals": "Ga at 1.91 Å (5 O), In at 2.16 Å (5 O)", "Bader_charge_e": 0.6}], "from_the_chosen_site_Å": 1.24, "film's_change": {"furthest_move": "O by 1.04 Å", "move_over_0.5_Å": "3 O, 1 Sn and 1 Ga", "bonds_broken": "1 In–O and 1 Sn–O", "bonds_made": "1 In–O and 2 Ga–O"}, "atoms_within_3.5_Å_xyz": "H 0.00 0.00 0.00; O -0.29 -0.31 0.88; O 1.22 0.48 -1.41; Ga 0.20 -2.15 0.90; O 0.32 -2.20 -1.00; In 0.70 1.15 2.14; O 2.41 0.47 1.16; Ga 1.92 -1.26 -1.58; Sn 2.55 1.82 -0.32; O -1.04 2.17 2.07; O 1.26 2.81 0.86; In -0.03 0.76 -3.19; O -1.79 1.47 -2.34; O 1.69 -2.02 2.06; O -1.62 -2.70 1.27; O -3.38 0.07 0.35", "H's_wavenumbers_cm⁻¹": [3469, 1124, 763], "formation_energy_eV": {"r²SCAN": -1.19, "HSE06": -1.04, "DD-PBE0": -0.67, "HISS": -0.66, "HSE06, relaxed": -1.0}, "of_which_the_images'_correction_in_r²SCAN_eV": 0.09, "to_add_for_a_free_energy_eV": {"for its H, against 0.05 bar of H₂": {"100 °C": 0.45}}}, {"charge": "0", "searched_without": "any start from the hydroxyl beside trapped electrons, which with one electron may be a form too, and the lowest", "starting_structures": "2, of which 2 gave electrons to the conduction band", "no_form": "r²SCAN found none here, and the hybrids weren't tried."}, {"charge": "−1", "searched_as": "H⁻ on metal", "starting_structures": "45, of which 7 went to another place or bonding and 14 gave electrons to the conduction band", "hydrogen_is": "H on metal", "hydrogen": [{"nearest_O_Å": 2.354, "its_metals": "Sn at 1.75 Å (5 O), In at 2.41 Å (6 O)", "Bader_charge_e": -0.37}], "from_the_chosen_site_Å": 2.64, "film's_change": {"furthest_move": "O by 0.37 Å"}, "atoms_within_3.5_Å_xyz": "H 0.00 0.00 0.00; Sn 0.05 -1.47 -0.94; O -1.98 -0.84 -0.96; In -1.87 1.35 -0.70; O 2.06 -1.30 0.25; O -1.83 0.93 1.45; O 1.11 0.93 2.21; O 1.17 -0.51 -2.33; O -0.18 2.40 -1.22; Ga 1.68 -0.81 2.00; O 0.08 -1.81 2.45; In 1.55 1.58 -2.10; O 2.89 1.37 -0.41; O -0.01 -3.31 0.00; Sn -0.64 1.91 2.78", "H's_wavenumbers_cm⁻¹": [1733, 998, 570], "highest_filled_Kohn–Sham_level_with_over_8%_on_H,_where_near_or_over_the_valence_edge_eV": {"r²SCAN": -1.02, "HSE06": -1.85, "DD-PBE0": -2.71, "HISS": -2.67, "HSE06, relaxed": -1.92}, "formation_energy_eV": {"r²SCAN": 1.48, "HSE06": 1.28, "DD-PBE0": 0.88, "HISS": 0.81, "HSE06, relaxed": 1.23}, "of_which_the_images'_correction_in_r²SCAN_eV": 0.11, "to_add_for_a_free_energy_eV": {"for its H, against 0.05 bar of H₂": {"100 °C": 0.32, "250 °C": 0.44}}}, {"charge": "−1", "searched_as": "a hydroxyl beside two trapped electrons", "starting_structures": "136, of which 12 went to another place or bonding, 83 gave electrons to the conduction band and 5 trapped their charge elsewhere in the film, but the structure given came from the searches for H⁻ and its hops", "hydrogen_is": "a hydroxyl", "hydrogen": [{"nearest_O_Å": 0.97, "next_O_Å": 1.93, "between_those_O_Å": 2.59, "nearest_O's_metals": "Sn at 2.06 Å (6 O), In at 2.33 Å (6 O)", "Bader_charge_e": 0.6}], "trapped_electrons": {"of_the_highest_filled_level": "Sn with 4 O has 31% (and gains 0.91 e)"}, "from_the_chosen_site_Å": 2.87, "film's_change": {"furthest_move": "O by 1.02 Å", "move_over_0.5_Å": "1 O", "bonds_broken": "1 In–O and 2 Sn–O", "bonds_made": "1 In–O"}, "atoms_within_3.5_Å_xyz": "H 0.00 0.00 0.00; O 0.05 -0.04 -0.97; O -1.00 1.37 0.93; O 0.86 -1.42 1.85; In -1.03 2.01 -1.20; Sn 1.36 -1.48 -1.64; O 1.91 1.30 1.67; Ga 2.49 -0.43 1.48; O 2.86 -0.85 -0.32; Sn 0.18 2.32 2.29; Sn -2.66 -1.38 -1.43; O 0.92 -3.15 -0.57; Sn -0.66 -0.92 3.17; Sn -3.05 1.01 1.19; O 0.74 2.89 -1.72", "H's_wavenumbers_cm⁻¹": [3647, 965, 554], "trapped_electrons'_Kohn–Sham_level_eV": {"r²SCAN": 0.24, "HSE06": -0.14, "DD-PBE0": -0.88, "HISS": -0.51, "HSE06, relaxed": -0.43}, "formation_energy_eV": {"r²SCAN": 0.36, "HSE06": 0.2, "DD-PBE0": -0.15, "HISS": -0.07, "HSE06, relaxed": 0.11}, "of_which_the_images'_correction_in_r²SCAN_eV": 0.1, "to_add_for_a_free_energy_eV": {"for its H, against 0.05 bar of H₂": {"100 °C": 0.43}}, "relaxed_at_+1,_in_r²SCAN_at_the_lower_cutoff": {"over_the_form_given_at_+1_eV": 0.46, "film's_furthest_atom_from_its_first_place_Å": 1.01}}], "level_(+1/−1)_from_the_conduction_edge_eV": {"r²SCAN": 0.78, "HSE06": 0.62, "DD-PBE0": 0.26, "HISS": 0.29, "HSE06, relaxed": 0.55}, "that_level_with_each_form_at_−1_eV": {"searched as H⁻ on metal": {"r²SCAN": 1.33, "HSE06": 1.16, "DD-PBE0": 0.77, "HISS": 0.73, "HSE06, relaxed": 1.12}, "searched as a hydroxyl beside two trapped electrons": {"r²SCAN": 0.78, "HSE06": 0.62, "DD-PBE0": 0.26, "HISS": 0.29, "HSE06, relaxed": 0.55}}, "stable_charge_at_the_conduction_edge,_before_any_hop": {"r²SCAN": "+1", "HSE06": "+1", "DD-PBE0": "+1", "HISS": "+1", "HSE06, relaxed": "+1"}, "those_methods_agree_on_it": true, "notes": ["In the second form at −1, in r²SCAN and HSE06, the highest filled level lies over the conduction edge or within 0.3 eV of it, so in a larger cell the band may take its electrons.", "In the second form at −1, the film doesn't go back once the defect is undone, but in r²SCAN stays 0.15 eV over where it began."], "note_on_the_runs": "A run of rough relaxations has up to four, with the time of all and the steps of the longest.", "run_times": ["rough r²SCAN relaxations of a search, in our DFT code, 70 runs (152 to 153 atoms): 59 to 2,135 s each on 4 vCPUs (AMD EPYC, Intel Xeon).", "relaxations with a learned potential, and not DFT, 2 runs (153 atoms): 7 to 9 s each on one shared H100.", "r²SCAN relaxation and single point, in our DFT code, 5 runs (152 to 153 atoms): 132 to 672 s each on 8 vCPUs (AMD EPYC, Intel Xeon).", "single points in HSE06, DD-PBE0, HISS, with the search for lower states, in our DFT code, 2 runs (153 atoms): 565 to 651 s each on 16 vCPUs (AMD EPYC, Intel Xeon).", "HSE06 relaxation and single point, in our DFT code, 2 runs (153 atoms): 406 to 705 s each on 16 vCPUs (AMD EPYC, Intel Xeon).", "r²SCAN force constants by finite differences, in our DFT code, 3 runs (153 atoms): 345 to 417 s each on 8 vCPUs (AMD EPYC, Intel Xeon).", "the molecule H₂ in each method, in our DFT code (2 atoms): 237 s on 8 vCPUs (Intel Xeon).", "single points in HSE06, DD-PBE0, HISS, with the search for lower states, in our DFT code, 2 runs (152 to 153 atoms): 40 to 43 s each on one H100.", "HSE06 relaxation and single point, in our DFT code, 2 runs (152 to 153 atoms): 22 to 27 s each on one H100.", "single points in r²SCAN, HSE06, DD-PBE0, HISS, with the search for lower states, in our DFT code (152 atoms): 108 s on one H100.", "single points in HSE06, with the search for lower states, in our DFT code (152 atoms): 40 s on one H100."]}